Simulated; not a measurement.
{"formula": "MnRhSnO6", "space_group": "P4_2nm", "property": "infrared spectrum", "method": {"name": "PBEsol+U (U = 3.9 eV on Mn and 3.5 eV on Rh), from the harmonic vibrations at Γ and the Born charges", "program": "dft", "known_error": "In our tests of r²SCAN on 200 measured infrared and Raman lines of 41 crystals, half of the frequencies were within 1.6% and nine in ten within 7%, soft ones worst, but no intensity was compared with a measurement; none of those tests was on a magnet or was in PBEsol+U."}, "notes": ["By symmetry, the optical modes are 3B1 + 9B2, seen in Raman spectra alone; 8A1 + 14E, seen in both Raman and infrared spectra; and 3A2, seen in neither.", "Only a few kinds of bond are examined in naming a mode's motion, so it may also stretch others.", "The lines are at their harmonic, transverse frequencies. Stability away from Γ wasn't calculated. Intensities are areas, averaged over directions and for a mole of the formula as it's written. A relative one has the largest as 100, and is null where symmetry forbids the line. Brackets give the direction of the field that is absorbed. Only the main shares of the kinetic energy are given.", "The values leave out spin–orbit coupling.", "The remaining notes are on the crystal's structure and ground state.", "The magnetic orders were compared without spin–orbit coupling, which is strong on Rh, and can change which is lowest.", "r²SCAN+U can choose the wrong magnetic order, or give one to a crystal that really has none."], "caution": "Some of these results are doubtful; see the notes after them.", "structure": {"cell": {"a": 4.55, "c": 9.236}, "sites": [["Mn", "2a", 0, 0, 0], ["Rh", "2a", 0, 0, 0.3339], ["Sn", "2a", 0, 0, 0.6655], ["O", "4c", 0.1846, 0.1846, 0.1598], ["O", "4c", 0.1963, 0.1963, 0.8403], ["O", "4c", 0.2034, 0.2034, 0.4967]], "relaxed_in": "r²SCAN+U (U = 1.7 eV on Mn)", "starting_structure": "a calculated one from the Alexandria database"}, "values": {"infrared_active_lines": 22, "strongest_line_cm-1": 660, "its_intensity_km_per_mol": 2306, "total_intensity_km_per_mol": 9764, "highest_polar_longitudinal_frequency_cm-1": 729, "lines": [{"frequency_cm-1": 89, "symmetry": "B1", "relative_intensity": null, "raman_active": true, "kinetic_energy": "O 100%"}, {"frequency_cm-1": 106, "symmetry": "E (⊥ c)", "relative_intensity": 1, "raman_active": true, "kinetic_energy": "Sn 78%"}, {"frequency_cm-1": 162, "symmetry": "E (⊥ c)", "relative_intensity": 0, "raman_active": true, "kinetic_energy": "Rh 47%, O 29%, Mn 23%"}, {"frequency_cm-1": 183, "symmetry": "B2", "relative_intensity": null, "raman_active": true, "kinetic_energy": "Sn 64%, Rh 21%"}, {"frequency_cm-1": 185, "symmetry": "E (⊥ c)", "relative_intensity": 14, "raman_active": true, "kinetic_energy": "O 49%, Sn 39%"}, {"frequency_cm-1": 202, "symmetry": "A2", "relative_intensity": null, "raman_active": false, "kinetic_energy": "O 100%"}, {"frequency_cm-1": 232, "symmetry": "E (⊥ c)", "relative_intensity": 11, "raman_active": true, "kinetic_energy": "O 73%, Sn 16%"}, {"frequency_cm-1": 233, "symmetry": "A2", "relative_intensity": null, "raman_active": false, "kinetic_energy": "O 100%"}, {"frequency_cm-1": 251, "symmetry": "B2", "relative_intensity": null, "raman_active": true, "kinetic_energy": "Rh 57%, Sn 23%, O 19%"}, {"frequency_cm-1": 276, "symmetry": "A1 (∥ c)", "relative_intensity": 7, "raman_active": true, "kinetic_energy": "Sn 62%, Rh 25%"}, {"frequency_cm-1": 278, "symmetry": "E (⊥ c)", "relative_intensity": 3, "raman_active": true, "kinetic_energy": "O 66%, Mn 17%"}, {"frequency_cm-1": 293, "symmetry": "E (⊥ c)", "relative_intensity": 2, "raman_active": true, "kinetic_energy": "Rh 42%, O 40%, Mn 18%"}, {"frequency_cm-1": 302, "symmetry": "B1", "relative_intensity": null, "raman_active": true, "kinetic_energy": "O 100%"}, {"frequency_cm-1": 309, "symmetry": "B2", "relative_intensity": null, "raman_active": true, "kinetic_energy": "Mn 70%, O 23%"}, {"frequency_cm-1": 321, "symmetry": "E (⊥ c)", "relative_intensity": 3, "raman_active": true, "kinetic_energy": "Mn 47%, O 32%, Rh 16%"}, {"frequency_cm-1": 338, "symmetry": "B1", "relative_intensity": null, "raman_active": true, "kinetic_energy": "O 100%"}, {"frequency_cm-1": 341, "symmetry": "E (⊥ c)", "relative_intensity": 31, "raman_active": true, "kinetic_energy": "Mn 54%, O 18%, Rh 16%"}, {"frequency_cm-1": 352, "symmetry": "A2", "relative_intensity": null, "raman_active": false, "kinetic_energy": "O 100%"}, {"frequency_cm-1": 360, "symmetry": "A1 (∥ c)", "relative_intensity": 0, "raman_active": true, "kinetic_energy": "Mn 66%, Rh 31%"}, {"frequency_cm-1": 455, "symmetry": "E (⊥ c)", "relative_intensity": 12, "raman_active": true, "kinetic_energy": "O 98%", "motion": "stretches Rh–O"}, {"frequency_cm-1": 474, "symmetry": "E (⊥ c)", "relative_intensity": 37, "raman_active": true, "kinetic_energy": "O 92%", "motion": "stretches Mn–O"}, {"frequency_cm-1": 522, "symmetry": "E (⊥ c)", "relative_intensity": 27, "raman_active": true, "kinetic_energy": "O 93%", "motion": "stretches Rh–O and Mn–O"}, {"frequency_cm-1": 543, "symmetry": "A1 (∥ c)", "relative_intensity": 98, "raman_active": true, "kinetic_energy": "O 75%", "motion": "stretches Rh–O and Mn–O"}, {"frequency_cm-1": 550, "symmetry": "B2", "relative_intensity": null, "raman_active": true, "kinetic_energy": "O 97%", "motion": "stretches Mn–O"}, {"frequency_cm-1": 553, "symmetry": "E (⊥ c)", "relative_intensity": 25, "raman_active": true, "kinetic_energy": "O 94%", "motion": "stretches Rh–O"}, {"frequency_cm-1": 560, "symmetry": "A1 (∥ c)", "relative_intensity": 15, "raman_active": true, "kinetic_energy": "O 94%", "motion": "stretches Mn–O"}, {"frequency_cm-1": 572, "symmetry": "E (⊥ c)", "relative_intensity": 32, "raman_active": true, "kinetic_energy": "O 92%"}, {"frequency_cm-1": 585, "symmetry": "A1 (∥ c)", "relative_intensity": 4, "raman_active": true, "kinetic_energy": "O 97%"}, {"frequency_cm-1": 607, "symmetry": "B2", "relative_intensity": null, "raman_active": true, "kinetic_energy": "O 82%", "motion": "stretches Rh–O and Mn–O"}, {"frequency_cm-1": 626, "symmetry": "B2", "relative_intensity": null, "raman_active": true, "kinetic_energy": "O 87%"}, {"frequency_cm-1": 644, "symmetry": "A1 (∥ c)", "relative_intensity": 0, "raman_active": true, "kinetic_energy": "O 100%", "motion": "stretches Rh–O and Mn–O"}, {"frequency_cm-1": 660, "symmetry": "E (⊥ c)", "relative_intensity": 100, "raman_active": true, "kinetic_energy": "O 89%"}, {"frequency_cm-1": 668, "symmetry": "B2", "relative_intensity": null, "raman_active": true, "kinetic_energy": "O 92%", "motion": "stretches Mn–O and Rh–O"}, {"frequency_cm-1": 686, "symmetry": "B2", "relative_intensity": null, "raman_active": true, "kinetic_energy": "O 96%"}, {"frequency_cm-1": 708, "symmetry": "A1 (∥ c)", "relative_intensity": 0, "raman_active": true, "kinetic_energy": "O 98%", "motion": "stretches Rh–O and Mn–O"}, {"frequency_cm-1": 729, "symmetry": "A1 (∥ c)", "relative_intensity": 0, "raman_active": true, "kinetic_energy": "O 100%"}, {"frequency_cm-1": 748, "symmetry": "B2", "relative_intensity": null, "raman_active": true, "kinetic_energy": "O 98%"}]}, "ground_state": {"method": "r²SCAN+U", "program": "dft", "energy_above_hull_meV_per_atom": 80, "magnetic_order": "ferrimagnetic"}, "notes_on_the_results": {"notes": ["In r²SCAN+U the gap is under 0.3 eV, so the crystal was relaxed again in PBEsol+U, with a U of 3.9 eV on Mn and 3.5 eV on Rh. These results are for that crystal, and the structure that is given is the one from which it began. The new cell is the same size, and its gap on the k-mesh is 0.42 eV.", "The second strongest line, at 543 cm⁻¹, is 98% as strong as the strongest, so a small error could make them change places.", "The Born charges, as means over directions and each element's atoms, are 4.72 for Mn, 4.07 for Rh, 4.99 for Sn and −2.30 for O. A line's dipole needn't follow from the mean Born charges, since their principal values run from 3.88 to 5.60 for Mn, from 2.12 to 5.90 for Rh and from −4.40 to −1.01 for O.", "The remaining notes are on the crystal's structure and ground state.", "The crystal has moments on Rh, which has no U, and in our tests on such compounds so narrow a gap in r²SCAN+U was typically a seventh of HSE06's."]}, "run_times": {"this_property": ["PBEsol+U single point, 15 runs (18 atoms, spin-polarised): from 16 s (32 k-points, light settings) to 50 s (256 k-points) on 4 vCPUs (Intel Xeon), summing to 7.4 min.", "PBEsol+U search for the lowest filling of the orbitals, 2 runs (18 atoms, 16 k-points, spin-polarised, light settings): 18 to 61 s each on 4 vCPUs (Intel Xeon).", "PBEsol+U relaxation (18 atoms, 100 k-points, spin-polarised, 5 steps): 24 s on 16 vCPUs (Intel Xeon).", "PBEsol+U single point with band energies (18 atoms, 192 k-points, bands at 75 k-points, spin-polarised): 30 s on 16 vCPUs (Intel Xeon).", "PBEsol+U single point with band energies, 2 runs (18 atoms, 192 k-points, spin-polarised): 59 s (bands at 7 k-points) and 1.7 min (bands at 23 k-points) on 4 vCPUs (Intel Xeon).", "PBEsol+U DFPT Γ-point phonons, permittivity and Born charges with their ground state (18 atoms, 192 k-points, further k-points of its own for the field's response, spin-polarised): 4.0 min on 16 vCPUs (Intel Xeon).", "Together these used 2.1 vCPU-hours."]}}